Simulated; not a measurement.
{"formula": "MgMn3C", "space_group": "P4mm", "property": "magnetic ground state among collinear orders", "method": {"name": "r²SCAN", "program": "dft", "known_error": "On metals of V to Ni other than oxides and halides in our tests, it told rightly whether a magnet has a net moment or is an antiferromagnet in 82 of 96, made strong magnets' net moments 14% too large on average, and gave moments to 13 of 22 that have no magnetic order. Its competing phases and elements may have used any of our builds. Put on one zero, their energies agreed within 0.13 meV per atom in nine of ten, but about one magnetic run in fifty ended in another state."}, "notes": ["The moments are spins alone, and a site's is that within a sphere whose radius is about 0.4 of its atom's shortest bond.", "A label such as Mn2 counts that element's sites, in the structure's order.", "Plain r²SCAN's moments in the antiferromagnetic metals that we tested were about right where the measured ones are large, but 1 to 2 μB too high where those are about 2 μB or less. Plain r²SCAN also gives moments, small or large, to many metals that have no magnetic order.", "r²SCAN's large moments on Mn made several metals' volumes over 5% too large in our tests."], "caution": "Some of these results are doubtful; see the notes after them.", "structure": {"cell": {"a": 4.124, "c": 3.937}, "sites": [["Mg", "1a", 0, 0, 0], ["Mn", "1b", 0.5, 0.5, 0.0162], ["Mn", "2c", 0.5, 0, 0.5068], ["C", "1b", 0.5, 0.5, 0.5224]], "relaxed_in": "r²SCAN", "starting_structure": "a calculated one from the Alexandria database"}, "values": {"magnetic_order": "antiferromagnetic", "kind_of_order_is_decided_in_this_method": true, "net_moment_μB_per_formula_unit": 0.0, "site_moments_μB": {"Mg": [0.07, -0.07], "Mn2": [3.26, -3.26], "Mn1": [2.71, -2.71], "C": [0.1, -0.1]}, "list_of_orders": [{"order": "parallel spins", "energy_meV_per_magnetic_atom": 0}, {"order": "spins opposed in 1/4 of the Mn–Mn pairs at 2.87 Å and half of the bridged Mn–Mn pairs at 4.06 Å", "energy_meV_per_magnetic_atom": 8.2}, {"order": "the ground state's order (spins opposed in 1/3 of the Mn–Mn pairs at 2.87 Å and 1/3 of the bridged Mn–Mn pairs at 4.06 Å)", "energy_meV_per_magnetic_atom": 10.6}]}, "ground_state": {"method": "r²SCAN", "program": "dft", "energy_above_hull_meV_per_atom": 6}, "notes_on_the_results": {"notes": ["By their coarse meshes of k-points, the list's energies can be several meV off.", "The crystal's relaxation began in space group Pm-3m with 5 atoms in the primitive cell, and didn't keep that symmetry.", "Spins are opposed in all of the Mn1–Mn2 pairs at 2.83 Å and in none at 2.88 Å. The spins form (001) layers 2.0 Å apart, two up and two down. In the usual cubic axes of the undistorted crystal, they are (100) layers.", "This is the lowest state found from six collinear starts. The list's distances and energies, per Mn, are from rougher runs with fewer k-points, on the structure relaxed from parallel spins. With the two compared states relaxed and with the full k-points, this state lies 9.6 meV per Mn below parallel spins. The list leaves out further states, from +52 up.", "This order ends lower than in the list, after a relaxation that strains the crystal by up to 3.0% and shifts atoms by up to 0.05 Å."]}}